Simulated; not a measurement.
{"formula": "Cr3PdN", "space_group": "P-4m2", "property": "core-level shift in X-ray photoemission", "of": {"line": "Pd 3d", "reference": "palladium, in space group 225"}, "method": {"name": "r²SCAN without spin–orbit coupling, with a core electron lifted to the Fermi level on one atom in a supercell of 40 atoms, and the valence electrons relaxed (ΔSCF). Our own script subtracts the reference crystal's result", "program": "VASP 6.6.1", "known_error": "Our only tests on magnets were ten lines of Fe, Co, Ni, NiO, Co₃Sn₂S₂, CuBi₂O₄ and VN (to which r²SCAN gives moments), of which divalent Cu's lay 1.5 eV below the measured one, and the others from 0.7 below to 0.4 above, while in ionic oxides without moments most lines were about 1 eV too high."}, "notes": ["A positive shift is a higher binding energy than the reference's. The initial-state part is from the level's depth in the ground state, and the screening part is positive where the hole is screened less well than in the reference. Satellites, vibrations and surfaces are left out.", "The level's depth is from the crystal's own cell, and the screening part from two runs of the supercell with the same settings, with the hole and without. There the hole's atom is a species of its own, and the others may have softer PAW files.", "The reference was calculated at its measured structure.", "The remaining notes are on the crystal's structure and ground state.", "A non-collinear magnetic order, of which none was calculated, may be lower.", "r²SCAN can give a metal moments that are too large, or that the real one lacks, and can choose the wrong order.", "r²SCAN's large moments on Cr made several metals' volumes over 5% too large in our tests.", "r²SCAN puts the magnetic metals Cr, Fe and Co too low in energy beside many of their compounds, so this crystal's energy above the hull may be too high."], "structure": {"cell": {"a": 3.943, "c": 4.037}, "sites": [["Cr", "1a", 0, 0, 0], ["Cr", "2g", 0, 0.5, 0.4733], ["Pd", "1b", 0.5, 0.5, 0], ["N", "1d", 0, 0, 0.5]], "relaxed_in": "r²SCAN", "starting_structure": "a calculated one from the Materials Project"}, "values": {"binding_energy_from_the_fermi_level_eV": 336.15, "binding_energy_shift_eV": 1.07, "initial_state_part_eV": 0.48, "screening_part_eV": 0.59, "counted_from": "the Fermi level", "reference_counted_from": "the Fermi level"}, "ground_state": {"method": "r²SCAN", "program": "our DFT code", "energy_above_hull_meV_per_atom": 24, "magnetic_order": "antiferromagnetic"}, "notes_on_the_results": {"notes": ["The spins were started in the crystal's antiferromagnetic order. The reference, palladium, is calculated with no moments allowed, so any shift includes what the moments themselves do.", "The remaining notes are on the crystal's structure and ground state.", "The crystal's relaxation began in space group Pm-3m with 5 atoms in the primitive cell, and didn't keep that symmetry."]}, "run_times": {"this_property": ["VASP, r²SCAN ground state with its core levels, 2 runs: 15 s (1 atom, 24×24×24 k-mesh) and 7.6 min (10 atoms, 726 k-points, spin-polarised) on 16 vCPUs (AMD EPYC).", "VASP, r²SCAN ΔSCF core-level binding energy from a ground state and a core-hole run, 2 runs: 4.9 min (27 atoms, 4×4×4 k-mesh) and 18 min (40 atoms, 48 k-points, spin-polarised) on 16 vCPUs (AMD EPYC).", "Together these used 8.3 vCPU-hours.", "Its runs, timed or not, include those on its reference."]}}